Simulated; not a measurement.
{"formula": "PtCu2Zn4", "space_group": "I4/mmm", "property": "plasma frequency and Fermi velocity", "method": {"name": "r²SCAN", "program": "The DFT code and BoltzTraP2 26.3.1", "known_error": "In our tests on 28 metals, its plasma frequencies missed the measured ones by 13% in the median and were mostly too high, most of all in the magnets Fe and FeSn, at 1.7 and 2.6 times the measured."}, "notes": ["BoltzTraP2 interpolated the bands from 434 irreducible k-points. The sums over the Fermi surface are at 300 K, without spin–orbit coupling. The plasma frequency is Drude's, unscreened. All electrons are taken to have one mean free path λ, which isn't calculated. Correlations that make electrons heavier are left out."], "values": {"plasma_frequency_eV": 5.24, "rms_fermi_velocity_1e5_m_per_s": 7.91, "resistivity_times_mean_free_path_1e-16_ohm_m2": 15.5, "lowest_plasma_frequency_eV": 4.67, "highest_plasma_frequency_eV": 6.21, "resistivity_times_mean_free_path_along_best_axis_1e-16_ohm_m2": 12.3, "resistivity_times_mean_free_path_along_worst_axis_1e-16_ohm_m2": 17.9}, "structure": {"cell": {"a": 5.38, "c": 7.023}, "sites": [["Pt", "2a", 0, 0, 0], ["Cu", "4c", 0, 0.5, 0], ["Zn", "8f", 0.25, 0.25, 0.25]], "relaxed_in": "r²SCAN", "starting_structure": "a calculated one from the Alexandria database"}, "ground_state": {"method": "r²SCAN", "program": "dft", "energy_above_hull_meV_per_atom": 67, "magnetic_order": "none"}, "notes_on_the_results": {"notes": ["The plasma frequency is 4.67 eV in the ab plane and 6.21 along c, with a root mean square of 5.24. On their own k-mesh, these sums have 0.24 states per eV and atom at the Fermi level.", "The resistivity times λ is 17.9 × 10⁻¹⁶ Ω m² in the ab plane and 12.3 along c, with a harmonic mean of 15.5."]}, "run_times": {"this_property": ["r²SCAN single point with band energies, 2 runs (7 atoms, 432 k-points): 12 s (bands at 75 k-points) and 15 s (bands at 183 k-points) on 4 vCPUs (AMD EPYC).", "r²SCAN single point with band energies, 3 runs (7 atoms, 432 k-points): from 10 s to 13 s (both of those: bands at 320 k-points) on 16 vCPUs (AMD EPYC), summing to 34 s.", "BoltzTraP2, band interpolation and Boltzmann transport, 3 runs (7 atoms, 3 bands): from 11 s (75 irreducible k-points) to 12 s (183 irreducible k-points) on 4 vCPUs (AMD EPYC), summing to 34 s.", "Together these used 13 vCPU-minutes."]}}